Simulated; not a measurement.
{"formula": "AgBi4F13", "space_group": "I-4", "property": "point defect", "of": {"defect": "Zr on Bi's site"}, "method": {"name": "HSE06 supercell at one k-point, with the atoms held where r²SCAN left them after a search in PBEsol, and corrected for its size", "program": "VASP 6.6.1, with our DFT code for the band gap and the permittivities, and pydefect 0.10.1 for the correction"}, "notes": ["Charges from +1 to −1 were calculated, in a supercell of 72 atoms whose images lie 10.9 Å apart. There, at one mean-value k-point, away from Γ, VASP relaxed twelve defect structures with PBEsol, and then, with r²SCAN, the best at each charge that the defect held. A relaxation stops, often at its first step in the second functional, once it is predicted to gain under 4 meV more in the first or 8 meV in the second, and that gain is counted. One that runs out of steps may have up to 50 meV left. The size correction (after Kumagai and Oba) uses a static permittivity of 20 to 36 by axis.", "Only the nearest neighbours are listed, so longer bonds may be left out.", "In such a compound of Bi, HSE06's gap may be too wide as well as too narrow, and the levels' depths err with it.", "The remaining notes are on the crystal's structure and ground state.", "r²SCAN puts Cu's and Ag's filled d levels too high, so such a compound's gap is typically 1 to 2 eV too narrow, and can close.", "With spin–orbit coupling a gap in r²SCAN is usually too narrow, so it needn't be nearer the real one than the gap without."], "caution": "Some of these results are doubtful; see the notes after them.", "values": {"host_band_gap_eV": 5.66, "stable_charges": [1, -1], "transition_levels": [{"charges": "+1/-1", "above_valence_band_eV": 4.28, "below_conduction_band_eV": 1.38}]}, "structure": {"cell": {"a": 9.093, "c": 6.043}, "sites": [["Ag", "2a", 0, 0, 0], ["Bi", "8g", 0.0618, 0.2976, 0.5095], ["F", "2c", 0, 0.5, 0.25], ["F", "8g", 0.0665, 0.3588, 0.8935], ["F", "8g", 0.0834, 0.8588, 0.6871], ["F", "8g", 0.1204, 0.7704, 0.2765]], "relaxed_in": "r²SCAN", "starting_structure": "a guess, made by putting other elements into another crystal's structure, and relaxing or resizing it with learned potentials"}, "ground_state": {"method": "r²SCAN", "program": "our DFT code", "energy_above_hull_meV_per_atom": 0, "magnetic_order": "none"}, "notes_on_the_results": {"notes": ["VASP then ran HSE06 on three of the defect's structures and on the perfect cell, with the atoms held. Those are the states that were stable in r²SCAN or might become so, with any other spin that lay lowest in PBEsol but that neither of the two could hold, and the hybrid hasn't tested any other charge. The valence-band top is the perfect cell's highest level, moved by r²SCAN's step from its k-point to the true top, and the gap of 5.7 eV is HSE06's by our DFT code. These values leave out spin–orbit coupling, which narrows the ground state's gap by 0.84 eV.", "As the Fermi level rises through the gap, the defect's charge goes from +1 to −1. (+1/−1) lies 4.28 eV above the valence-band top and 1.38 eV below the conduction-band bottom. It takes more than one electron at once (negative U), and there the charge 0 lies 0.43 eV higher.", "Counting from the valence-band top, the study from r²SCAN's energies, in the same gap, has (+1/0) at 4.12 eV; (0/−1) at 4.25 eV. That study's energy at a charge of 0 isn't plain r²SCAN's, whose self-interaction tends to spread a carrier. The trapped electron's energy is taken from its orbital, as calculated in the same structure without that carrier.", "At a charge of +1, it has 9 F at 2.12 to 2.36 Å, where Bi had 9 F at 2.22 to 2.67 Å. At a charge of −1, it has 8 F at 2.06 to 2.24 Å, where Bi had 9 F at 2.22 to 2.67 Å (of which 1 F is now 4.58 Å away), and lies 0.3 Å off the site, and one F atom has moved 2.6 Å off its site.", "With self-interaction taken out, the study in r²SCAN traps an electron 1.54 eV from the conduction-band bottom, at a charge of 0. Methods can differ by half an eV or more on such a carrier, even on one structure.", "At a charge of −1 at least one starting structure didn't settle, or rearranged the whole cell, and is left out. Where Zr has a partly filled d or f shell, its levels are less sure, since its structures and spins come from semilocal functionals, and a hybrid too can misplace such a shell."], "on_the_method": {"known_error": "Twenty donors' levels were 0.13 eV from measured ones on average, but the eight deeper than 0.1 eV were 0.3 off and the worst 1.2."}}, "run_times": {"this_property": ["Our DFT code, r²SCAN single point (18 atoms, 45 k-points): 11 s on 4 vCPUs (AMD EPYC).", "Our DFT code, HSE06 single point with band energies (18 atoms, 3×3×3 k-mesh, bands at 3 k-points): 54 s on 16 vCPUs (AMD EPYC).", "Our DFT code, r²SCAN single point with band energies (18 atoms, 5×5×5 k-mesh, bands at 4 k-points): 29 s on 4 vCPUs (Intel Xeon).", "Our DFT code, r²SCAN DFPT Γ-point phonons, permittivity and Born charges with their ground state (18 atoms, 45 k-points, further k-points of its own for the field's response): 49 s on 16 vCPUs (AMD EPYC).", "pydefect, finite-size charge corrections, 22 runs: 2 to 3 s each on 4 vCPUs, summing to 53 s.", "Its runs, timed or not, include those on the perfect crystal, and the semilocal search for the defect's structures."]}}